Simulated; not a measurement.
{"material": "A free film of polar orthorhombic (Pca2₁) HfO2 with (111) faces, 5 layers of cations thick, at its crystal's own lattice, with 1 × (O replaced by 2 F) on each face of the cell", "series": ["A free film of polar orthorhombic (Pca2₁) HfO2 with (111) faces, 5 layers of cations thick, at its crystal's own lattice, with both faces ended alike. What changes is the ending.", "A free film of HfO2 with faces that come from the fluorite cube's {111}, 5 layers of cations thick, at its crystal's own lattice, with 1 × (O replaced by 2 F) on each face of the cell. What changes is the phase and its face.", "A free film of a compound in the phase polar orthorhombic (Pca2₁) with (111) faces, 5 layers of cations thick, at its crystal's own lattice, with 1 × (O replaced by 2 F) on each face of the cell. What changes is the compound.", "A free film of polar orthorhombic (Pca2₁) HfO2 with (111) faces, 5 layers of cations thick, at its crystal's own lattice, with n × (O replaced by 2 F) on each face of the cell. What changes is the number n."], "method": "Plane-wave PAW DFT in VASP 6.6.1, with static nuclei and a 600 eV cutoff, on a neutral periodic film of Hf20O38F4 with 14 Å of vacuum and a dipole correction. It was cut from the crystal's r²SCAN+rVV10 structure (indexed on a cell of 5.225, 5.015 and 5.038 Å at 90.0°, 90.0° and 90.0°), with a face of 7.108 × 7.242 Å at 60.8°. Energies are on a 1×2 k-mesh that is shifted off Γ. Levels are on a 2×2 one with Γ, which can miss a band's edge, and so are HSE06's energies, as differences from r²SCAN+rVV10's. One-shot HSE06 is HSE06's energy and levels on r²SCAN+rVV10's orbitals, without self-consistency. There is no vibrational energy, substrate or electrode. The learned potential PET-MAD, with an electrostatic term of ours, relaxed 893 arrangements of a face on 1 cut of the crystal, with the inside held, and then 46 whole films. It also relaxed 1 start made from the forms that like films take at another thickness or strain, in a smaller cell or in a like compound. With steps from PET-MAD, r²SCAN+rVV10 relaxed 4 structures, and this is the lowest that keeps the phase. The others ended +0.02, +0.18 and +0.28 eV from it. No larger cell was searched, and no other phase unless this film or a like one fell into it. Every atom was free, with no symmetry. The other functionals' values are single points on that structure and on its crystal's. By our own marks, a film keeps its phase if at most a twentieth of its middle layers' bonds break, as few are new, and as vectors they lie within 0.35 Å of the crystal's on average. A bond that moves by over 1.2 Å counts as broken.", "known_errors": ["We have no measured energy for this sort of ending.", "The crystals' ionisation energies in HSE06, one-shot or self-consistent, against 9 from photoemission on oxides and GaN: 7% off on average (our mark is 10%), and 3 are too large in size; the changes between them are 71% off (mark 50%), and 24 of 27 go the right way. This missed our marks.", "A search with twice the effort, from another seed, found a lower form, by over 0.02 J/m², in 3 of 34 films with an ending or moved ions that keep their phase. The largest gain was 0.09 J/m², or 8% of their mean surface energy.", "The records give the forms so found, but a film with no such start may have missed as much.", "In PBEsol, Quantum ESPRESSO's energies for each area differ from VASP's by 1.1% on average, in 82 of our bare films.", "On average over the 348 of our bare HfO2 films that had both, one-shot HSE06 differs from self-consistent HSE06 by 0.3% in the energy for each area, +0.05 eV (+0.6%) in the ionisation energy and +0.13 eV (+2.5%) in the gap.", "Another code, our DFT code, with its own PAW files, puts the polar, antipolar and tetragonal crystals' r²SCAN+rVV10 energies over the monoclinic's within 2.1 meV per cation of VASP's, and within 3.5%."], "doubts": ["Some of these results are doubtful; see the notes after them."], "thickness_at_the_crystal's_density_nm": 1.47, "r²SCAN+rVV10_phase": "Of the 53 bonds that its middle has as cut, it has broken 0, and it has made 0 new. As vectors they lie 0.13 Å from the crystal's. The coordination there is 6.6. So it keeps its phase.", "energies": {"about": "The film's energy over that of its crystal and the gases, for the area of its two faces, so it's their mean. The cell takes up 4 HF and gives off 2 H2O, as free molecules at 0 K.", "excess_energy_J_per_m2": {"r²SCAN+rVV10": 0.87, "r²SCAN": 0.628, "PBEsol": 0.64, "LDA": 0.803, "one-shot HSE06": 0.55, "spread_as_percent_of_the_main_value": 37}, "the_compound's_usual_phase": "monoclinic (P2₁/c)", "the_film's_energy_over_that_phase's_crystal_and_the_gases_meV_per_cation": {"r²SCAN+rVV10": 288.7, "r²SCAN": 237.6, "PBEsol": 239.5, "LDA": 273.7, "one-shot HSE06": 225.9}, "its_own_crystal's_part_of_that_meV_per_cation": {"r²SCAN+rVV10": 44.8, "r²SCAN": 61.7, "PBEsol": 60.0, "LDA": 48.6, "one-shot HSE06": 71.9}, "coverage": "2.23 × (O replaced by 2 F) per nm²", "energy_of_the_change_from_the_bare_film_eV": {"for": "each (O replaced by 2 F)", "r²SCAN+rVV10": -2.503, "r²SCAN": -2.451, "PBEsol": -2.192, "LDA": -2.427, "one-shot HSE06": -2.263, "methods_agree_on_the_sign": "yes"}}, "r²SCAN+rVV10_stress": {"about": "The film's stress beyond its crystal's, as the mean of its two faces. It's positive where a face would shrink, and x is along the cell's first axis.", "excess_stress_N_per_m": {"xx": 2.22, "yy": 2.95, "xy": -0.61}}, "r²SCAN+rVV10_polarisation": {"the_crystal's_bound_charge_by_formal_charges": "0.91 e on each face of the cell (33 μC/cm²), positive on the bottom", "cations'_mean_shift_against_the_anions_along_x_y_and_the_normal_A": {"in_the_crystal": [0.204, -0.114, -0.168], "in_the_film's_middle": [0.189, -0.092, -0.061]}, "about_that_shift": "The film's is the crystal's, plus the mean change in each middle cation's offset from the centre of the 8 anions that are its nearest in the unstrained crystal. ", "that_shift_in_the_middle_along_the_crystal's_as_percent_of_it": 72}, "levels_eV": {"the_top's_vacuum_over_the_bottom's": {"r²SCAN+rVV10": 2.34, "r²SCAN": 2.34, "PBEsol": 2.14, "LDA": 2.12}, "about_the_edges": "Against the vacuum beside each face. The film's own edges are its last filled and first empty levels, wherever in the film they lie. The crystal's edges are those of the bulk, placed by the mean potential at the middle layers' cations, so they leave out surface states and confinement.", "the_film's_own_edges": {"r²SCAN+rVV10": {"top": {"ionisation_energy": 8.2, "electron_affinity": 5.09}, "bottom": {"ionisation_energy": 5.86, "electron_affinity": 2.75}, "gap": 3.1}, "one-shot HSE06": {"top": {"ionisation_energy": 8.95, "electron_affinity": 4.61}, "bottom": {"ionisation_energy": 6.61, "electron_affinity": 2.27}, "gap": 4.34}}, "the_crystal's_edges": {"r²SCAN+rVV10": {"top": {"ionisation_energy": 9.14, "electron_affinity": 4.17}, "bottom": {"ionisation_energy": 6.81, "electron_affinity": 1.83}, "gap": 4.98}, "one-shot HSE06": {"top": {"ionisation_energy": 9.9, "electron_affinity": 3.67}, "bottom": {"ionisation_energy": 7.56, "electron_affinity": 1.33}, "gap": 6.23}}, "change_in_the_crystal's_ionisation_energy_from_the_bare_film_as_the_faces'_mean": {"r²SCAN+rVV10": 0.57, "one-shot HSE06": 0.58, "methods_agree_on_the_sign": "yes"}}, "r²SCAN+rVV10_structure": {"about": "Coordinations are Hoppe's effective ones, with their weighted bond lengths. An anion's charge is Bader's, with its hydrogens'. A face's anions are those down to 1.2 Å under its outer layer of cations.", "space_group_within_0.05_A": "P1", "its_cut_leaves_two_like_faces": false, "the_crystal": {"coordination": 6.8, "bond_A": 2.131, "bader_charge_e": 2.67, "anions": ["4 O on 3 cations at 2.10 Å, -1.32 e", "4 O on 4 cations at 2.17 Å, -1.34 e"]}, "layers_of_cations_from_the_top": {"coordination": [5.7, 6.5, 6.6, 6.6, 5.9], "bond_A": [2.093, 2.118, 2.121, 2.123, 2.105], "bader_charge_e": [2.67, 2.67, 2.66, 2.66, 2.67]}, "spacings_between_them_A": [2.986, 2.972, 2.964, 2.967], "their_changes_from_the_crystal's_percent": [1.6, 1.1, 0.9, 1.0], "each_face's_anions_and_any_foreign_ones_inside": {"top": ["1 F on 1 cation at 1.89 Å, -0.68 e", "1 F on 2 cations at 2.15 Å, -0.76 e", "1 O on 2 cations at 1.98 Å, -1.25 e", "4 O on 3 cations at 2.12 Å, -1.32 e", "2 O on 4 cations at 2.20 Å, -1.35 e"], "bottom": ["1 F on 1 cation at 1.94 Å, -0.72 e", "1 F on 2 cations at 2.15 Å, -0.77 e", "5 O on 3 cations at 2.14 Å, -1.32 e", "2 O on 4 cations at 2.17 Å, -1.34 e"]}, "cell_A": [[7.108, 0.0, 0.0], [3.538, 6.319, 0.0], [0.0, 0.0, 29.7]], "fractional_positions": {"F": "0.9015 0.5390 0.7649; 0.2852 0.2426 0.7323; 0.1199 0.0224 0.2587; 0.5093 0.7371 0.2351", "O": "0.7480 0.9286 0.7159; 0.3066 0.8501 0.7117; 0.7805 0.3077 0.7111; 0.1482 0.6209 0.6915; 0.6726 0.6613 0.6694; 0.1205 0.1970 0.6618; 0.5110 0.2533 0.6566; 0.9369 0.9488 0.6294; 0.4031 0.6262 0.6191; 0.4661 0.9816 0.6142; 0.9794 0.5418 0.6101; 0.7997 0.3284 0.5912; 0.3299 0.3463 0.5691; 0.7799 0.8701 0.5594; 0.1798 0.9463 0.5574; 0.5865 0.6342 0.5296; 0.0559 0.3234 0.5190; 0.6415 0.2258 0.5144; 0.1275 0.6741 0.5139; 0.4612 0.0166 0.4907; 0.9881 0.0358 0.4698; 0.4405 0.5515 0.4588; 0.8351 0.6354 0.4573; 0.2454 0.3197 0.4295; 0.7156 0.0117 0.4198; 0.3033 0.9110 0.4152; 0.7885 0.3612 0.4138; 0.1200 0.7033 0.3910; 0.6464 0.7243 0.3690; 0.1024 0.2358 0.3596; 0.4984 0.3181 0.3564; 0.9036 0.0106 0.3316; 0.3661 0.7092 0.3200; 0.9622 0.5892 0.3170; 0.4419 0.0477 0.3130; 0.7795 0.3878 0.2844; 0.2944 0.4110 0.2684; 0.7782 0.9138 0.2617", "Hf": "0.9685 0.4776 0.7031; 0.9780 0.9866 0.6950; 0.4681 0.0037 0.6871; 0.4718 0.5290 0.6862; 0.6614 0.6673 0.5955; 0.6421 0.1618 0.5945; 0.1351 0.2145 0.5931; 0.1265 0.7011 0.5859; 0.3164 0.3534 0.4964; 0.3063 0.8469 0.4945; 0.7967 0.9009 0.4910; 0.7850 0.3887 0.4870; 0.9784 0.0406 0.3974; 0.9632 0.5350 0.3950; 0.4571 0.5867 0.3902; 0.4476 0.0730 0.3871; 0.6334 0.7291 0.2937; 0.1178 0.2737 0.2936; 0.6224 0.2114 0.2933; 0.0941 0.7585 0.2894"}}, "notes_on_the_results": {"doubts": ["By formal charges, the crystal's polarisation and any moved ions leave over 11 μC/cm² on each face. So its energy and stress include those of the field and the changed polarisation throughout it, and aren't its faces' own."]}, "run_times": ["a crystal's r²SCAN+rVV10 relaxation in VASP, with steps from PET-MAD, 6 runs (12 atoms): 264 to 519 s each on 8 vCPUs (AMD EPYC).", "a search of the faces with the learned potential PET-MAD, 5 runs (60 to 62 atoms): 282 to 622 s each on 16 vCPUs (AMD EPYC, Intel Xeon).", "a film's r²SCAN+rVV10 relaxation in VASP, with steps from PET-MAD, 7 runs (60 to 62 atoms): 754 to 1,302 s each on 16 vCPUs (AMD EPYC, Intel Xeon).", "relaxations with the learned potential PET-MAD, 3 runs (60 to 62 atoms): 27 to 81 s each on 8 vCPUs (AMD EPYC, Intel Xeon).", "a film's single points in VASP, in r²SCAN+rVV10, r²SCAN, PBEsol and the LDA, with Bader's charges by critic2, 2 runs (60 to 62 atoms): 958 to 1,406 s each on 16 vCPUs (AMD EPYC, Intel Xeon).", "a film's one-shot HSE06 single point in VASP, after one in r²SCAN+rVV10, 2 runs (60 to 62 atoms): 1,053 to 1,130 s each on 16 vCPUs (AMD EPYC).", "a crystal's single points in VASP, in r²SCAN+rVV10, r²SCAN, PBEsol and the LDA, with Bader's charges by critic2, 2 runs (12 atoms): 207 to 257 s each on 8 vCPUs (AMD EPYC).", "a crystal's one-shot HSE06 single point in VASP, after one in r²SCAN+rVV10, 3 runs (12 atoms): 124 to 188 s each on 8 vCPUs (AMD EPYC).", "a crystal's r²SCAN+rVV10 relaxation in VASP, with steps from PET-MAD, 3 runs (12 to 24 atoms): 415 to 482 s each on 16 vCPUs (AMD EPYC).", "a crystal's single points in VASP, in r²SCAN+rVV10, r²SCAN, PBEsol and the LDA, with Bader's charges by critic2 (12 atoms): 176 s on 16 vCPUs (AMD EPYC).", "a molecule's r²SCAN+rVV10 relaxation in VASP, and its single points in the other functionals, 2 runs (2 to 3 atoms): 457 to 496 s each on 16 vCPUs (AMD EPYC)."]}